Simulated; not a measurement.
{"formula": "LaMgPdGe2", "space_group": "I-4m2", "property": "surface energy and work function", "of": {"face": "(0 0 1)", "terminations": ["MgPd, with Ge at 1.54 Å beneath it as cut", "Ge, with La at 1.25 Å beneath it as cut"]}, "method": {"name": "r²SCAN on a slab", "program": "dft", "known_error": "In our r²SCAN tests, work functions were 0.2 eV too low on average and up to 0.7 (37 faces of 16 crystals), and five elements' mean surface energies within 21% of measurement; compounds' are untested."}, "notes": ["The surface stress is rough: in our test on one face of a metal, it went from 0.8 to 1.9 N/m with the mesh and the thickness.", "The cut breaks 11.0 La–Mg (3.51 Å), 11.0 La–Pd (3.51 Å), 11.0 Mg–Ge (2.63 Å) and 11.0 Pd–Ge (2.63 Å) bonds per nm², for the two new faces together.", "The slab's two sides differ, so its energy and stress are their means, and any pair of numbers is in the order of the terminations.", "The slab is bare and stoichiometric. A learned potential (PET-OMat) chose its cut and starting positions, from which r²SCAN relaxed it, with its middle held. A reconstruction may have been missed, and no other thickness was tried."], "structure": {"cell": {"a": 4.265, "c": 11.148}, "sites": [["La", "2a", 0, 0, 0], ["Mg", "2c", 0, 0.5, 0.25], ["Pd", "2d", 0, 0.5, 0.75], ["Ge", "4e", 0, 0, 0.3882]], "relaxed_in": "r²SCAN", "starting_structure": "a calculated one from the Open Quantum Materials Database", "slab": {"atoms": 15, "thickness_A": 16.7, "surface_cell": {"a": 4.27, "b": 4.27, "gamma": 90.0}}}, "values": {"mean_surface_energy_J_per_m2": 1.28, "work_function_eV": [3.89, 4.66], "mean_tensile_surface_stress_averaged_over_directions_N_per_m": 1.5, "outer_atoms_move_out_from_slab_middle_A": [{"Mg": 0.18, "Pd": -0.25}, {"Ge": -0.02}]}, "ground_state": {"method": "r²SCAN", "program": "dft", "energy_above_hull_meV_per_atom": 0, "magnetic_order": "none"}, "notes_on_the_results": {"notes": ["Another cut of this face gives 1.17 J/m², as the mean of its two sides.", "Another cut of this face gives 1.4 J/m²."]}, "run_times": {"this_property": ["The learned potential PET-OMat, first guess at the structure, which DFT may not use (5 atoms): 8 s on 4 vCPUs (AMD EPYC).", "The learned potential PET-OMat, screening and relaxations of candidate slabs, 3 runs (at most 112 atoms): from 28 s (1 face) to 2.6 min (12 faces) on 16 vCPUs (AMD EPYC), summing to 3.9 min.", "r²SCAN relaxation in a fixed cell, 7 runs (cell with vacuum): from 41 s (15 atoms, 81 k-points, 5 steps) to 5.0 min (60 atoms, 25 k-points, 5 steps) on 16 vCPUs (Intel Xeon), summing to 17 min.", "r²SCAN single point, 10 runs: from 37 s (15 atoms, 169 k-points, cell with vacuum) to 8.8 min (60 atoms, 49 k-points, cell with vacuum) on 16 vCPUs (Intel Xeon), summing to 25 min.", "r²SCAN single point, 3 runs (5 atoms): from 1.7 min (2,028 k-points) to 2.8 min (2,184 k-points) on 4 vCPUs (Intel Xeon), summing to 6.7 min.", "Together these used 13 vCPU-hours.", "These runs were for 7 cuts of its faces together."]}}